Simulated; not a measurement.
{"material": "amorphous Si₂₁In₁₁Te₆₈", "family": "selector and phase-change alloys", "design": {"base": "Te", "second": "Si", "second_percent": 21, "third": "In", "third_percent": 11, "fourth": null, "fourth_percent": 0}, "nominal_atomic_percent": {"In": 11.0, "Si": 21.0, "Te": 68.0}, "method": "One cell of this glass, which learned potentials quenched from the melt and DFT then relaxed. One cell's values scatter about the glass's. The melts were cooled under a load, which was chosen to bring six trial glasses near their measured densities. So fast a quench leaves more disorder than a real glass has, and the composition may really crystallise or unmix. VASP then calculated the cells in r²SCAN+rVV10 at one k-point, without spin. A cell counts as relaxed if no force is over 0.15 eV/Å. A learned potential proposes how the ions follow a strain or a field, and directions in which it slides are pinned. That can leave one cell's modulus a fifth too high. The moduli are Voigt's averages, an upper bound. Neighbours are counted within 0.4 Å of the sum of their covalent radii but not across four-membered rings, and their means are over the atoms. The mean bond length averages each kind of bond's median. The formation energy is from the elements' crystals and molecules, whose runs had their own cutoff and k-meshes, with no correction. The electrons' responses are plain r²SCAN's. The spectrum is of independent electrons on a finer mesh, with the empty bands raised by HSE06's shift. Tauc's line is fitted where α is 100,000 to 400,000 per cm. The index is at 1550 nm, from that spectrum alone. The index leaves out the defects' absorption, below the Tauc gap or under 0.25 eV in r²SCAN. A nearly gapless cell's index can be a fifth from the others'.", "check_against_measurements": {"summary": "Against measurements on chalcogenide films and glasses, this method's mean error, and its root-mean-square error in a change, were: density 3% low and 4% (32 cases, and 1 with no value); Young's modulus 14% low and 20% (32 cases); index 7% high and 11% (18 cases); dielectric constant κ 4% high and 24% (8 cases, and 2 with no value); Tauc gap 22% low and 29% (27 cases). Over amorphous materials of all sorts, they were 1% high and 2% for 50 bond lengths, and 1% high and 13% for 53 coordination numbers. Between like materials the Tauc gap did no better than predicting no change. There were too few cases to judge dielectric constant κ. No formation energy or thermal conductivity was compared.", "properties": {"density": {"bar": "met", "least_change_taken_as_resolved": "10%"}, "Young's modulus": {"bar": "missed, with an error in a change of 20%, against a bar of 13% and 44% for predicting no change", "least_change_taken_as_resolved": "22%"}, "refractive index": {"bar": "missed, with an error in a change of 11%, against a bar of 3.5% and 22% for predicting no change", "least_change_taken_as_resolved": "13%"}, "mean bond length": {"bar": "missed, with an error in a change of 2.7% among films, against a bar of 2% and 22% for predicting no change", "least_change_taken_as_resolved": "4%"}, "mean coordination number": {"bar": "missed, with an error in a change of 13% (15% among films), against a bar of 10% and 69% for predicting no change", "least_change_taken_as_resolved": "17%"}}, "failed": {"Tauc gap, between like materials": "an error in a change of 29%, against a bar of 9% and 24% for predicting no change"}}, "atoms_in_the_cell": {"In": 10, "Si": 21, "Te": 67}, "density_g_per_cm3": 4.942, "youngs_modulus_gpa": 22.839, "mean_coordination": 2.755, "mean_bond_length_angstrom": 2.655, "formation_energy_ev_per_atom": -0.067, "refractive_index": 3.348, "tauc_gap_ev": 0.978, "bulk_modulus_gpa": 15.41, "shear_modulus_gpa": 9.114, "hse06_gap_between_levels_at_gamma_ev": 0.266, "failures": ["It gave no response to a field. Its gap in r²SCAN is under 0.25 eV, which is too narrow for a finite field."], "structure_from_the_learned_potential": {"cubic_cell_side_angstrom": 15.114, "positions_angstrom": {"In": [[7.18, 2.851, 4.975], [2.432, 7.445, 2.53], [6.264, 7.884, 4.922], [6.927, 8.202, 1.185], [9.362, 5.311, 0.268], [9.843, 3.909, 8.871], [10.49, 8.998, 0.11], [0.977, 5.095, 5.45], [1.796, 8.965, 14.346], [3.684, 4.878, 11.758]], "Si": [[13.843, 1.876, 13.141], [6.052, 14.854, 2.964], [2.549, 12.985, 10.072], [13.093, 4.674, 10.459], [5.568, 9.655, 7.845], [0.368, 7.634, 11.151], [13.942, 9.774, 2.173], [9.874, 13.05, 10.336], [9.089, 11.347, 11.697], [8.066, 14.3, 13.525], [13.942, 9.335, 4.525], [1.113, 1.613, 3.923], [3.882, 11.333, 7.582], [12.587, 12.62, 4.249], [1.234, 14.628, 12.471], [10.025, 14.071, 6.761], [13.976, 5.575, 8.459], [3.468, 14.127, 4.986], [6.698, 2.885, 13.212], [6.289, 5.546, 7.997], [6.346, 3.09, 10.868]], "Te": [[7.914, 1.919, 9.334], [8.657, 6.144, 7.445], [6.975, 12.188, 12.7], [1.226, 10.371, 1.709], [12.917, 3.668, 14.693], [7.128, 12.833, 1.888], [4.194, 10.359, 14.276], [6.049, 8.416, 13.714], [14.723, 5.462, 12.244], [3.954, 2.439, 10.405], [3.433, 5.031, 3.998], [12.481, 11.808, 1.848], [12.159, 12.406, 9.542], [0.031, 14.906, 2.517], [15.069, 13.219, 14.113], [11.941, 8.526, 5.703], [3.227, 2.437, 2.772], [8.069, 5.716, 4.397], [4.533, 7.279, 7.191], [2.877, 7.413, 11.003], [6.451, 5.653, 10.557], [11.834, 1.64, 1.195], [7.522, 9.95, 6.322], [0.957, 7.952, 5.004], [9.124, 2.994, 13.822], [1.232, 1.822, 13.492], [14.452, 3.342, 4.1], [11.478, 5.693, 2.09], [0.612, 14.624, 10.023], [4.522, 13.569, 8.597], [1.983, 10.703, 9.157], [5.312, 3.438, 7.019], [3.215, 11.617, 5.169], [9.177, 7.296, 13.477], [6.908, 1.972, 2.27], [14.213, 8.059, 8.991], [9.18, 0.65, 5.062], [12.133, 14.773, 7.938], [4.783, 9.053, 2.867], [13.155, 2.144, 10.694], [3.548, 14.369, 2.421], [11.054, 11.171, 13.327], [4.927, 4.366, 14.239], [11.861, 2.855, 7.283], [10.338, 12.069, 5.234], [12.868, 0.007, 4.125], [11.869, 9.526, 11.159], [5.953, 0.545, 13.836], [1.088, 4.48, 8.142], [5.894, 14.746, 5.495], [9.277, 13.997, 0.646], [13.131, 8.079, 0.502], [1.767, 6.339, 0.098], [14.567, 11.634, 5.427], [12.4, 5.615, 6.447], [10.714, 3.261, 3.165], [1.787, 0.506, 6.142], [12.782, 14.675, 13.587], [8.923, 9.305, 10.287], [9.8, 0.029, 11.862], [0.019, 9.796, 12.368], [5.975, 9.563, 10.285], [8.277, 13.255, 8.395], [6.935, 5.425, 1.759], [9.008, 9.595, 2.33], [10.834, 5.595, 10.849], [3.351, 13.301, 12.442]]}}, "structure_relaxed_by_dft": {"cubic_cell_side_angstrom": 15.12, "positions_angstrom": {"In": [[7.148, 2.916, 4.911], [2.362, 7.515, 2.466], [6.208, 7.855, 4.906], [6.979, 8.228, 1.307], [9.434, 5.382, 0.313], [9.794, 3.667, 8.826], [10.507, 9.031, 0.193], [1.107, 5.105, 5.471], [2.112, 8.658, 14.082], [3.706, 4.828, 11.79]], "Si": [[13.81, 1.973, 13.307], [6.061, 14.771, 2.896], [2.539, 13.079, 10.058], [13.095, 4.652, 10.466], [5.531, 9.616, 7.827], [0.312, 7.628, 11.244], [13.998, 9.646, 2.175], [9.894, 13.171, 10.362], [8.959, 11.457, 11.632], [7.942, 14.331, 13.331], [13.995, 9.233, 4.553], [1.166, 1.628, 3.881], [3.839, 11.297, 7.609], [12.577, 12.607, 4.128], [1.134, 14.787, 12.407], [10.04, 14.135, 6.671], [14.069, 5.567, 8.499], [3.496, 14.084, 4.982], [6.771, 2.912, 13.225], [6.208, 5.476, 7.993], [6.325, 3.034, 10.88]], "Te": [[7.762, 1.767, 9.274], [8.603, 6.011, 7.474], [6.743, 12.414, 12.244], [1.248, 10.204, 1.62], [12.845, 3.818, 14.802], [6.906, 12.756, 1.597], [4.267, 10.347, 14.429], [6.43, 8.713, 13.788], [14.567, 5.498, 12.35], [3.925, 2.34, 10.492], [3.487, 5.09, 3.894], [12.614, 11.737, 1.764], [12.298, 12.539, 9.919], [0.08, 15.002, 2.392], [14.905, 13.223, 13.829], [12.055, 8.396, 5.999], [3.273, 2.482, 2.73], [8.089, 5.718, 4.452], [4.473, 7.272, 7.191], [2.846, 7.42, 11.179], [6.402, 5.594, 10.559], [11.549, 1.809, 1.253], [7.483, 9.94, 6.311], [1.049, 8.002, 5.113], [9.195, 2.968, 13.941], [1.198, 1.874, 13.631], [14.547, 3.394, 4.092], [11.557, 5.79, 2.2], [0.725, 14.857, 9.907], [4.564, 13.524, 8.608], [1.944, 10.773, 9.225], [5.226, 3.397, 6.969], [3.113, 11.591, 5.218], [9.402, 7.303, 13.446], [6.961, 1.89, 2.222], [14.261, 8.04, 9.051], [9.162, 0.698, 5.03], [12.18, 14.931, 7.823], [4.768, 9.094, 2.847], [13.187, 2.119, 10.822], [3.548, 14.33, 2.419], [10.802, 11.344, 13.445], [5.078, 4.485, 14.246], [11.87, 2.557, 7.263], [10.307, 12.133, 5.118], [12.866, 15.101, 3.909], [11.857, 9.955, 11.162], [5.932, 0.614, 13.887], [1.161, 4.429, 8.18], [5.957, 14.614, 5.442], [9.187, 13.646, 0.357], [13.151, 8.01, 0.435], [1.757, 6.158, 0.115], [14.455, 11.576, 5.442], [12.614, 5.679, 6.359], [10.715, 3.378, 3.366], [1.857, 0.553, 6.1], [12.71, 14.889, 14.045], [8.852, 9.382, 10.257], [9.775, 0.167, 11.828], [0.017, 9.729, 12.524], [5.981, 9.383, 10.278], [8.386, 13.223, 8.345], [6.981, 5.402, 1.778], [9.19, 9.366, 2.574], [10.756, 5.436, 10.754], [3.122, 13.268, 12.521]]}}, "run_times": ["melt and quench on a learned NEP in LAMMPS, and an anneal on PET-MAD-S 1.6, 6 runs (98 to 102 atoms): 953 to 1,096 s each on 4 vCPUs (AMD EPYC).", "r²SCAN+rVV10 relaxation in VASP, 6 runs (98 to 102 atoms): 363 to 2,284 s each on 16 vCPUs (AMD EPYC, Intel Xeon).", "r²SCAN response to a field in VASP, 2 runs (98 to 102 atoms): 2,643 to 2,650 s each on 16 vCPUs (AMD EPYC).", "r²SCAN+rVV10 force constants in VASP, 2 runs (98 to 102 atoms): 489 to 861 s each on 16 vCPUs (AMD EPYC, Intel Xeon).", "r²SCAN+rVV10 elastic constants in VASP, 6 runs (98 to 102 atoms): 764 to 1,340 s each on 16 vCPUs (AMD EPYC, Intel Xeon).", "HSE06 levels in VASP, 4 runs (98 to 102 atoms): 153 to 219 s each on 16 vCPUs (AMD EPYC, Intel Xeon).", "r²SCAN optical spectrum in VASP, 4 runs (98 to 102 atoms): 704 to 1,089 s each on 16 vCPUs (AMD EPYC, Intel Xeon).", "r²SCAN response to a field in VASP, with no result, 2 runs: 97 to 189 s each on 16 vCPUs (AMD EPYC)."]}